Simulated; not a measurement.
{"film": "amorphous In–Zn oxide (In:Zn = 2:1)", "defect": "one H in an oxygen vacancy", "method": "Plane-wave PAW DFT in VASP 6.6.1, with the potentials In_d, Ga_d_GW, Zn, O and H, at 450 eV, in a periodic amorphous cell of about 72 metal atoms, made self-consistent at the one k-point (¼, ¼, ¼). Each run begins with a rough one in PBEsol, which in a charged cell gives a BRMIX warning, as it starts from neutral atoms. Every run is a single point at a structure that r²SCAN relaxed in our DFT code, in a cell that a learned potential had quenched. A defect's structure is a minimum from a search about one site. It needn't be the lowest there, nor its charge the stable one. The cell has one defect for about 100 O, and a uniform background cancels any charge. Its O are matched to the perfect film's by the least movement, which also names any vacant site, and a distance from the defect is from the nearest of that site and its H. r²SCAN and LAK are meta-GGAs, and HSE06 is a screened hybrid. A quadrupole coupling, as NMR sees it, is C_Q = eQV_zz/h, where V_zz is the largest principal value in size of the electric field gradient at the nucleus, with the atoms at rest and no spin. η is that tensor's asymmetry, from 0 to 1, and near 1 the sign of C_Q means little. Q is 2.85783 for ²H, −25.58 for ¹⁷O, 772 for ¹¹⁵In, 107 for ⁷¹Ga and 122 for ⁶⁷Zn, in mb (Pyykkö, Mol. Phys. 116, 1328, 2018), the last good to 8%. The cores are frozen, so their polarisation is left out. The atoms described are any H, any hydroxyl's O, the nearest metal to any H on metal and, where electrons are trapped, the nearby metal or pair of metals whose spheres gain most s electrons in r²SCAN. Beside an H, those must also match the metals that hold the electrons in our DFT code. If that leaves no O or no metal, the most changed one is added, which is that within 4 Å whose 1s level the defect moves most, up or down. In, Ga and Zn count as bonded to O within 2.65, 2.35 and 2.5 Å, and to H within 2.45, 2.2 and 2.25, and H to O within 1.3.", "film's_making": "The film is modelled by 8 cubic, periodic and stoichiometric cells of 168 atoms, with no surface and no hydrogen of their own. A learned potential cooled each from a melt, at 30 K/ps from 1,900 to 700 K, at no pressure. Most compositions were cooled more slowly, but those like this one then tend to crystallise. r²SCAN relaxed the cells to zero pressure, though a cube keeps a shear stress of about 1 GPa, and aged them: it put a vacancy (neutral, and +2) or a proton at each O, or a hydride beside each metal atom, relaxed, undid that and relaxed again, and kept any form that was over 0.04 eV lower with no O–O or metal–metal bond. A wider search can still find lower ones. A sputtered or ALD film isn't made so, and its structure may differ.", "known_errors": "Against PySCF's r²SCAN with all electrons in 11 small molecules, the gradients at In, Ga and Zn were on average 10 to 12% too small with the usual potentials, and 2 to 4% with semicore ones, which free the next s and p shells. With either they were about 4% too small at O, and 3% too large at H. In four cells of amorphous InGaZnO₄, semicore potentials raised In's by 10%, Ga's by 9% and Zn's by 4%. No value here is corrected for that. In five defects' cells with the usual potentials, a cutoff of 600 eV or four k-points moved an element's in r²SCAN by under 1% on average. No larger cell was tried, and no second code has repeated a film.", "lab_check": "Against seven measured couplings of Zn, Ga and O in crystalline oxides and hydroxides, r²SCAN's median miss was 20%, which misses our bar of 15%, LAK's 20% and HSE06's 18%. r²SCAN's were 20 to 26% too small at three Ga, 43% at the one Zn, and up to 17% too large at three O. With semicore potentials, which we tried afterwards, its median miss was 18%. We found none at In or H, or in a film.", "series": "Quadrupole couplings: single H atoms in oxygen vacancies in amorphous In–Zn oxide (In:Zn = 2:1)", "cell": {"name": "cell 8, site 113", "atoms_with_no_defect": "In48 Zn24 O96", "side_Å": 13.08, "film's_density_g/cm³": 6.48}, "charge": "−1", "hydrogen_is": "H on metal", "metals_about_the_vacant_site_in_the_perfect_film": "In3Zn", "atoms_within_4_Å_of_the_defect_or_described_below,_by_their_numbers_in_this_cell,_xyz_in_Å": "the vacant site: 0.02 0.17 -0.02; H 167: 0.00 0.00 0.00; In 26: 1.39 -0.80 0.75; In 40: 0.52 2.05 1.14; Zn 51: -0.87 2.11 -1.60; O 104: 2.51 1.16 0.33; O 137: 0.94 0.53 2.53; O 131: 0.66 2.88 -0.79; O 87: -1.48 1.94 1.75; O 121: 0.04 -1.24 -2.77; O 72: -2.28 -1.98 -0.38; O 130: -2.35 0.97 -1.82; O 88: -1.89 -1.13 2.46; O 166: 0.83 -2.39 2.27; O 80: 2.67 -2.16 -0.05; In 21: -1.15 -2.75 -1.89; In 15: -3.03 0.57 2.16; In 1: -0.38 -0.62 3.70; In 34: -3.63 -0.67 -1.37; O 129: -0.42 1.86 -3.55; In 33: 2.93 2.58 -1.29; In 38: -5.33 0.87 3.97", "about_this_form": ["A wider search in r²SCAN has since found a lower form at this site and charge.", "In r²SCAN this form's highest filled level lies over the conduction edge or within 0.3 eV of it, so in a larger cell the band may take its electrons.", "Its H is bonded as at charge +1, and metals nearby trap the two further electrons. Except in Ga-rich films with no In, such forms nearly always lie over their site's form at +1 in HSE06, even with the Fermi level at the conduction edge."], "nuclei": [{"nucleus": "²H of atom 167", "is": "an H on metal", "neighbours_(and_how_many_O_each_metal_has)": "In at 1.77 Å (4 O), In at 2.40 Å (5 O); nearest O at 2.75 and 2.79 Å", "C_Q_MHz": {"r²SCAN": 0.049, "LAK": 0.052, "HSE06": 0.05}, "η": {"r²SCAN": 0.24, "LAK": 0.23, "HSE06": 0.24}}, {"nucleus": "¹⁷O of atom 72", "is": "the most changed O within 4 Å", "neighbours_(and_how_many_O_each_metal_has)": "Zn at 1.92 Å (4 O), In at 2.04 Å (5 O), In at 2.13 Å (6 O)", "from_the_defect_Å": 3.05, "in_the_perfect_film": "Zn at 1.99 Å (4 O), In at 2.10 Å (5 O), In at 2.21 Å (6 O), In at 2.23 Å (6 O)", "moved_from_there_Å": 0.12, "in_the_perfect_film_in_r²SCAN": {"C_Q_MHz": -2.54, "η": 0.99}, "C_Q_MHz": {"r²SCAN": 3.53, "LAK": 3.26, "HSE06": 3.69}, "η": {"r²SCAN": 0.61, "LAK": 0.6, "HSE06": 0.64}}, {"nucleus": "¹¹⁵In of atom 26", "is": "the nearest metal to an H on metal", "neighbours": "O at 2.02, 2.27, 2.27 and 2.30 Å; H at 1.77 Å; nearest metal In at 3.01 Å", "from_the_defect_Å": 1.77, "in_the_perfect_film": "O at 2.03, 2.14, 2.20, 2.23, 2.23 and 2.61 Å; nearest metal In at 3.02 Å", "moved_from_there_Å": 0.37, "in_the_perfect_film_in_r²SCAN": {"C_Q_MHz": -283, "η": 0.61}, "C_Q_MHz": {"r²SCAN": -438, "LAK": -431, "HSE06": -463}, "η": {"r²SCAN": 0.29, "LAK": 0.29, "HSE06": 0.28}}, {"nucleus": "¹¹⁵In of atom 15", "is": "a metal with a share of the trapped electrons", "neighbours": "O at 2.07, 2.11 and 2.15 Å; nearest metal In at 2.94 Å", "from_the_defect_Å": 3.76, "in_the_perfect_film": "O at 2.12, 2.17, 2.18, 2.18, 2.21 and 2.30 Å; nearest metal In at 3.02 Å", "moved_from_there_Å": 1.82, "s_electrons_gained_in_r²SCAN": 0.2, "in_the_perfect_film_in_r²SCAN": {"C_Q_MHz": 47, "η": 0.83}, "C_Q_MHz": {"r²SCAN": -199, "LAK": -201, "HSE06": -215}, "η": {"r²SCAN": 0.78, "LAK": 0.71, "HSE06": 0.69}}, {"nucleus": "¹¹⁵In of atom 38", "is": "a metal with a share of the trapped electrons", "neighbours": "O at 2.07, 2.16, 2.26, 2.37 and 2.39 Å; nearest metal In at 2.94 Å", "from_the_defect_Å": 6.71, "in_the_perfect_film": "O at 2.04, 2.10, 2.15, 2.25 and 2.29 Å; nearest metal Zn at 3.03 Å", "moved_from_there_Å": 0.24, "s_electrons_gained_in_r²SCAN": 0.05, "in_the_perfect_film_in_r²SCAN": {"C_Q_MHz": -303, "η": 0.3}, "C_Q_MHz": {"r²SCAN": 233, "LAK": 238, "HSE06": 251}, "η": {"r²SCAN": 0.59, "LAK": 0.48, "HSE06": 0.56}}], "other_atoms_within_4_Å": {"columns": "the atom (and its neighbours), its distance from the defect in Å, C_Q in MHz in the perfect film in r²SCAN, the same here in r²SCAN, LAK and HSE06, and η here in r²SCAN", "rows": ["In 40 (5 O and 1 H, was 6 O) 2.26 -138 239 237 251 0.81", "Zn 51 (4 O) 2.66 30.9 38.2 38.9 38.8 0.89", "O 104 (In4) 2.70 2.17 2.04 1.82 2.25 0.45", "O 137 (In4) 2.73 1.85 2.27 2.11 2.41 0.66", "O 131 (In3Zn) 2.90 -1.95 1.38 1.30 1.42 0.91", "O 87 (In3) 2.91 3.11 4.36 3.94 4.65 0.68", "O 121 (In3) 3.04 3.84 4.38 3.96 4.63 0.47", "O 130 (In2Zn2) 3.08 1.89 3.67 3.42 3.83 0.32", "O 88 (In2Zn) 3.30 3.95 4.10 3.85 4.30 0.76", "O 166 (In4Zn, was In3Zn) 3.40 -1.66 -1.42 -1.35 -1.52 0.32", "O 80 (In2Zn) 3.43 4.61 4.97 4.56 5.27 0.24", "In 21 (5 O) 3.53 214 -244 -242 -262 0.97", "In 1 (5 O, was 4 O) 3.77 241 -301 -300 -320 0.64", "In 34 (6 O) 3.94 157 137 134 145 0.71", "O 129 (In2Zn2) 3.95 1.58 -0.83 0.91 -0.91 1.00", "In 33 (6 O) 3.99 191 197 193 207 0.54"]}, "run_times": ["r²SCAN ground state, with core levels and field gradients, in VASP, 2 runs (168 atoms): 609 to 753 s each on 16 vCPUs (AMD EPYC, Intel Xeon).", "LAK ground state, with core levels and field gradients, in VASP (168 atoms): 830 s on 16 vCPUs (AMD EPYC).", "HSE06 ground state, with core levels and field gradients, in VASP (168 atoms): 2,115 s on 16 vCPUs (AMD EPYC)."]}